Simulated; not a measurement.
{"formula": "Ti2TaMo", "space_group": "F-43m", "property": "plasma frequency and Fermi velocity", "method": {"name": "r²SCAN", "program": "The DFT code and BoltzTraP2 26.3.1", "known_error": "In our tests on 28 metals, its plasma frequencies missed the measured ones by 13% in the median and were mostly too high, most of all in the magnets Fe and FeSn, at 1.7 and 2.6 times the measured."}, "notes": ["BoltzTraP2 interpolated the bands from 120 irreducible k-points. The sums over the Fermi surface are at 300 K, without spin–orbit coupling. The plasma frequency is Drude's, unscreened. All electrons are taken to have one mean free path λ, which isn't calculated. Correlations that make electrons heavier are left out.", "These are the figures of the magnetic order that is given, and can change much with that order.", "The remaining notes are on the crystal's structure and ground state.", "r²SCAN can give a metal moments that are too large, or that the real one lacks, and can choose the wrong order."], "structure": {"cell": {"a": 6.46}, "sites": [["Ti", "4a", 0, 0, 0], ["Ti", "4c", 0.25, 0.25, 0.25], ["Ta", "4b", 0.5, 0.5, 0.5], ["Mo", "4d", 0.75, 0.75, 0.75]], "relaxed_in": "r²SCAN", "starting_structure": "a calculated one from the Open Quantum Materials Database"}, "values": {"plasma_frequency_eV": 6.16, "rms_fermi_velocity_1e5_m_per_s": 4.99, "resistivity_times_mean_free_path_1e-16_ohm_m2": 6.78, "spin_polarisation_of_current_percent": 32}, "ground_state": {"method": "r²SCAN", "program": "dft", "energy_above_hull_meV_per_atom": 56, "magnetic_order": "ferromagnetic"}, "notes_on_the_results": {"notes": ["The mean plasma frequency is 5.01 eV for the majority spin and 3.59 eV for the minority spin, which add in squares. In these sums the two spins have 0.64 and 0.34 states per eV and atom, with root-mean-square velocities of 5.02 and 4.95 × 10⁵ m/s. With one relaxation time, the current's spin polarisation is 32%, in favour of the majority spin.", "The remaining notes are on the crystal's structure and ground state.", "Another structure of this formula, one from Alexandria in space group Immm, lies 38 meV per atom below the crystal."]}, "run_times": {"this_property": ["r²SCAN single point with band energies, 2 runs (4 atoms, 15×15×15 k-mesh, spin-polarised): 16 s (bands at 47 k-points) and 25 s (bands at 120 k-points) on 4 vCPUs (AMD EPYC).", "r²SCAN single point with band energies (4 atoms, 15×15×15 k-mesh, bands at 320 k-points, spin-polarised): 15 s on 16 vCPUs (AMD EPYC).", "BoltzTraP2, band interpolation and Boltzmann transport, 2 runs (4 atoms): 19 s (11 bands, 120 irreducible k-points) and 23 s (10 bands, 47 irreducible k-points) on 4 vCPUs (AMD EPYC).", "Together these used 9.5 vCPU-minutes."]}}